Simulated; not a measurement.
{"series": "Ions by the loss of H from MH2I2, in the gas", "what_changes": "the central atom, M", "about": "These values are gathered from the members' own records, and the series may have further members that aren't given here. A pair of members is compared in the methods that have both. The methods disagree on it if two put it in opposite orders, each by more than any stated margin, and it's otherwise too close to tell if one is within that margin. Signs are counted likewise. A percentage is null where the mean size is within the margin. Agreement between methods doesn't show that they're right.", "quantities": [{"quantity": "the threshold at 0 K of dissociative attachment, with the electron on what is lost, in eV", "methods_and_checks": ["A threshold is the least energy that an electron has to bring for the parts at rest, with no barrier or resonance calculated, and a negative one means that the step gives out energy. Single points in PySCF, in a triple-zeta basis with diffuse functions (quadruple zeta for CCSD(T)), on ωB97X-D3(BJ) structures, with a shared spin–orbit shift and, unless the value is vertical, zero-point energy. A member may never have been made. Each ion has the lowest form that any start reached. Other isomers weren't searched for, and may lie lower. Thresholds of attachment aren't checked against measurements."], "members": [{"member": "e⁻ + CH2I2 → CHI2 + H⁻", "ωB97M-V": 3.34, "PBE0-D3(BJ)": 3.34, "r²SCAN-D4": 3.18, "B2GP-PLYP-D3(BJ)": 3.51, "CCSD(T)": 3.35}, {"member": "e⁻ + SiH2I2 → SiHI2 + H⁻", "ωB97M-V": 2.94, "PBE0-D3(BJ)": 2.89, "r²SCAN-D4": 2.79, "B2GP-PLYP-D3(BJ)": 3.06, "CCSD(T)": 2.97}, {"member": "e⁻ + GeH2I2 → GeHI2 + H⁻", "ωB97M-V": 2.44, "PBE0-D3(BJ)": 2.49, "r²SCAN-D4": 2.38, "B2GP-PLYP-D3(BJ)": 2.63, "CCSD(T)": 2.55}, {"member": "e⁻ + SnH2I2 → SnHI2 + H⁻", "ωB97M-V": 2.15, "PBE0-D3(BJ)": 2.17, "r²SCAN-D4": 2.06, "B2GP-PLYP-D3(BJ)": 2.28, "CCSD(T)": 2.21}], "agreement": {"margin": 0.05, "all methods": {"on_each_member's_sign": {"agree": 4, "disagree": 0}, "on_each_pair's_order": {"agree": 6, "disagree": 0}}, "PBE0-D3(BJ) against ωB97M-V": {"on_each_member's_sign": {"agree": 4, "disagree": 0}, "on_each_pair's_order": {"agree": 6, "disagree": 0}, "mean_difference": 0.005, "mean_absolute_difference_as_percent_of_the_mean_size": 1.1, "mean_absolute_difference_in_changes_between_members_as_percent_of_their_mean_size": 7.9}, "r²SCAN-D4 against ωB97M-V": {"on_each_member's_sign": {"agree": 4, "disagree": 0}, "on_each_pair's_order": {"agree": 6, "disagree": 0}, "mean_difference": -0.115, "mean_absolute_difference_as_percent_of_the_mean_size": 4.2, "mean_absolute_difference_in_changes_between_members_as_percent_of_their_mean_size": 8.8}, "B2GP-PLYP-D3(BJ) against ωB97M-V": {"on_each_member's_sign": {"agree": 4, "disagree": 0}, "on_each_pair's_order": {"agree": 6, "disagree": 0}, "mean_difference": 0.152, "mean_absolute_difference_as_percent_of_the_mean_size": 5.6, "mean_absolute_difference_in_changes_between_members_as_percent_of_their_mean_size": 6.1}, "CCSD(T) against ωB97M-V": {"on_each_member's_sign": {"agree": 4, "disagree": 0}, "on_each_pair's_order": {"agree": 6, "disagree": 0}, "mean_difference": 0.0525, "mean_absolute_difference_as_percent_of_the_mean_size": 1.9, "mean_absolute_difference_in_changes_between_members_as_percent_of_their_mean_size": 8.1}}}, {"quantity": "the threshold at 0 K of dissociative ionisation, in eV", "methods_and_checks": ["A threshold is the least energy that an electron has to bring for the parts at rest, with no barrier or resonance calculated, and a negative one means that the step gives out energy. Single points in PySCF, in a triple-zeta basis with diffuse functions (quadruple zeta for CCSD(T)), on ωB97X-D3(BJ) structures, with a shared spin–orbit shift and, unless the value is vertical, zero-point energy. A member may never have been made. Each ion has the lowest form that any start reached. Other isomers weren't searched for, and may lie lower. The check that follows covers only the members that are marked as within it. On 16 measured thresholds of dissociative ionisation (of halomethanes, three hydrides and three carbonyls), ωB97M-V is off by a mean of 0.25 eV (2.1%), which passes the limit of 3% that was set beforehand, as do its trends."], "members": [{"member": "e⁻ + CH2I2 → CHI2⁺ + H + 2 e⁻", "note": "It's within the check.", "ωB97M-V": 11.92, "PBE0-D3(BJ)": 11.75, "r²SCAN-D4": 11.66, "B2GP-PLYP-D3(BJ)": 11.7, "CCSD(T)": 11.81}, {"member": "e⁻ + SiH2I2 → SiHI2⁺ + H + 2 e⁻", "ωB97M-V": 11.04, "PBE0-D3(BJ)": 10.92, "r²SCAN-D4": 10.94, "B2GP-PLYP-D3(BJ)": 10.89, "CCSD(T)": 11.03}, {"member": "e⁻ + GeH2I2 → GeHI2⁺ + H + 2 e⁻", "ωB97M-V": 10.83, "PBE0-D3(BJ)": 10.69, "r²SCAN-D4": 10.73, "B2GP-PLYP-D3(BJ)": 10.66, "CCSD(T)": 10.82}, {"member": "e⁻ + SnH2I2 → SnHI2⁺ + H + 2 e⁻", "ωB97M-V": 10.53, "PBE0-D3(BJ)": 10.36, "r²SCAN-D4": 10.42, "B2GP-PLYP-D3(BJ)": 10.33, "CCSD(T)": 10.48}], "agreement": {"margin": 0.05, "all methods": {"on_each_member's_sign": {"agree": 4, "disagree": 0}, "on_each_pair's_order": {"agree": 6, "disagree": 0}}, "PBE0-D3(BJ) against ωB97M-V": {"on_each_member's_sign": {"agree": 4, "disagree": 0}, "on_each_pair's_order": {"agree": 6, "disagree": 0}, "mean_difference": -0.15, "mean_absolute_difference_as_percent_of_the_mean_size": 1.4, "mean_absolute_difference_in_changes_between_members_as_percent_of_their_mean_size": 4.1}, "r²SCAN-D4 against ωB97M-V": {"on_each_member's_sign": {"agree": 4, "disagree": 0}, "on_each_pair's_order": {"agree": 6, "disagree": 0}, "mean_difference": -0.142, "mean_absolute_difference_as_percent_of_the_mean_size": 1.3, "mean_absolute_difference_in_changes_between_members_as_percent_of_their_mean_size": 11.2}, "B2GP-PLYP-D3(BJ) against ωB97M-V": {"on_each_member's_sign": {"agree": 4, "disagree": 0}, "on_each_pair's_order": {"agree": 6, "disagree": 0}, "mean_difference": -0.185, "mean_absolute_difference_as_percent_of_the_mean_size": 1.7, "mean_absolute_difference_in_changes_between_members_as_percent_of_their_mean_size": 5.5}, "CCSD(T) against ωB97M-V": {"on_each_member's_sign": {"agree": 4, "disagree": 0}, "on_each_pair's_order": {"agree": 6, "disagree": 0}, "mean_difference": -0.045, "mean_absolute_difference_as_percent_of_the_mean_size": 0.4, "mean_absolute_difference_in_changes_between_members_as_percent_of_their_mean_size": 7.8}}}, {"quantity": "the threshold at 0 K of dissociative attachment, with the electron on what remains, in eV", "methods_and_checks": ["A threshold is the least energy that an electron has to bring for the parts at rest, with no barrier or resonance calculated, and a negative one means that the step gives out energy. Single points in PySCF, in a triple-zeta basis with diffuse functions (quadruple zeta for CCSD(T)), on ωB97X-D3(BJ) structures, with a shared spin–orbit shift and, unless the value is vertical, zero-point energy. A member may never have been made. Each ion has the lowest form that any start reached. Other isomers weren't searched for, and may lie lower. Thresholds of attachment aren't checked against measurements."], "members": [{"member": "e⁻ + CH2I2 → CHI2⁻ + H", "ωB97M-V": 2.21, "PBE0-D3(BJ)": 2.15, "r²SCAN-D4": 2.06, "B2GP-PLYP-D3(BJ)": 2.18, "CCSD(T)": 2.14}, {"member": "e⁻ + SiH2I2 → SiHI2⁻ + H", "ωB97M-V": 0.82, "PBE0-D3(BJ)": 0.81, "r²SCAN-D4": 0.88, "B2GP-PLYP-D3(BJ)": 0.88, "CCSD(T)": 0.89}, {"member": "e⁻ + GeH2I2 → GeHI2⁻ + H", "ωB97M-V": -0.07, "PBE0-D3(BJ)": -0.06, "r²SCAN-D4": -0.04, "B2GP-PLYP-D3(BJ)": -0.01, "CCSD(T)": 0.03}, {"member": "e⁻ + SnH2I2 → SnHI2⁻ + H", "ωB97M-V": -0.44, "PBE0-D3(BJ)": -0.5, "r²SCAN-D4": -0.49, "B2GP-PLYP-D3(BJ)": -0.53, "CCSD(T)": -0.44}], "agreement": {"margin": 0.05, "all methods": {"on_each_member's_sign": {"agree": 3, "disagree": 0, "too_close_to_tell": 1}, "on_each_pair's_order": {"agree": 6, "disagree": 0}}, "PBE0-D3(BJ) against ωB97M-V": {"on_each_member's_sign": {"agree": 4, "disagree": 0}, "on_each_pair's_order": {"agree": 6, "disagree": 0}, "mean_difference": -0.03, "mean_absolute_difference_as_percent_of_the_mean_size": 4.0, "mean_absolute_difference_in_changes_between_members_as_percent_of_their_mean_size": 2.9}, "r²SCAN-D4 against ωB97M-V": {"on_each_member's_sign": {"agree": 3, "disagree": 0, "too_close_to_tell": 1}, "on_each_pair's_order": {"agree": 6, "disagree": 0}, "mean_difference": -0.0275, "mean_absolute_difference_as_percent_of_the_mean_size": 8.2, "mean_absolute_difference_in_changes_between_members_as_percent_of_their_mean_size": 8.0}, "B2GP-PLYP-D3(BJ) against ωB97M-V": {"on_each_member's_sign": {"agree": 3, "disagree": 0, "too_close_to_tell": 1}, "on_each_pair's_order": {"agree": 6, "disagree": 0}, "mean_difference": 0.0, "mean_absolute_difference_as_percent_of_the_mean_size": 6.8, "mean_absolute_difference_in_changes_between_members_as_percent_of_their_mean_size": 6.1}, "CCSD(T) against ωB97M-V": {"on_each_member's_sign": {"agree": 3, "disagree": 0, "too_close_to_tell": 1}, "on_each_pair's_order": {"agree": 6, "disagree": 0}, "mean_difference": 0.025, "mean_absolute_difference_as_percent_of_the_mean_size": 6.8, "mean_absolute_difference_in_changes_between_members_as_percent_of_their_mean_size": 6.6}}}]}